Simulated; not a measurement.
{"formula": "PtGe", "space_group": "Pnma", "property": "relaxed structure and ground state", "method": {"name": "r²SCAN+rVV10", "program": "dft", "spin_orbit_shift_from": {"band gap": "r²SCAN+rVV10+SOC", "formation energy": "r²SCAN+rVV10+SOC"}, "in_general": "The crystal is relaxed with density functional theory in a plane-wave PAW code, using r²SCAN+rVV10, with spin. That is r²SCAN, a meta-GGA functional, with the nonlocal rVV10 term for dispersion forces. DFT starts from a learned potential's guess (PET-MAD or PET-OMat) where that lies near the starting structure, and from the starting structure too where the guess goes far. A few collinear magnetic orders are tried wherever a moment survives, and the relaxation keeps the starting symmetry unless such an order lowers it. All this is at 0 K, for perfectly ordered crystals, without zero-point energy, spin–orbit coupling or a Hubbard U."}, "values": {"volume_Å3_per_atom": 16.22, "density_g_per_cm3": 13.71, "formation_energy_eV_per_atom": -0.474, "cohesive_energy_eV_per_atom": 5.57, "band_gap_eV": 0.0, "formation_energy_with_spin_orbit_eV_per_atom": -0.442, "band_gap_with_spin_orbit_eV": 0.0, "magnetic_order": "none"}, "structure": {"cell": {"a": 5.748, "b": 3.7, "c": 6.101}, "sites": [["Pt", "4c", 0.0017, 0.25, 0.1925], ["Ge", "4c", 0.3143, 0.25, 0.9127]], "relaxed_in": "r²SCAN+rVV10", "starting_structure": "a measured one from the Crystallography Open Database", "before_relaxation": {"space_group": "Pnma", "cell": {"a": 5.719, "b": 3.697, "c": 6.084}, "sites": [["Pt", "4c", 0.0005, 0.25, 0.1908], ["Ge", "4c", 0.315, 0.25, 0.91]]}}, "measured": ["Measured at an unlisted temperature: a = 5.719 Å, b = 3.697 Å and c = 6.084 Å (Graeber et al., Acta Crystallographica B 29, 1991, 1973; COD 2107071). The relaxed volume is 0.9% larger. In the measured cell, the relaxed fractional coordinates put every atom within 0.02 Å of its measured place."], "notes_on_the_results": {"notes": ["Relaxed PtGe: space group Pnma, 8 atoms in the primitive cell, 16.22 Å³ per atom, 13.71 g/cm³", "Neighbours: Pt has 6 Ge at 2.48 to 2.67 Å and 4 Pt (2 at 2.96 and 2 at 2.99 Å). Ge has 6 Pt at 2.48 to 2.67 Å. The shortest Ge–Ge distance is 3.02 Å.", "Formation energy: −0.474 eV per atom, from fcc Pt (space group Fm-3m) and Ge (space group Fd-3m).", "Magnetism: no moments. No lower state came from starting with parallel spins.", "Band gap (r²SCAN+rVV10): none, so it is a metal. Its electrons could fill whole bands, but these overlap the next by at least 1.62 eV. The density of states at the Fermi level, averaged over about 0.1 eV, is 0.23 per eV per atom.", "In r²SCAN+rVV10 it is a metal with spin–orbit coupling and without it. The coupling raises the density of states at the Fermi level by 0.01 per eV per atom, to 0.24.", "In r²SCAN+rVV10 the coupling raises the formation energy by 0.032 eV per atom, to −0.442."]}, "run_times": {"this_calculation": ["r²SCAN+rVV10 single point, 5 runs (8 atoms): from 6 s (240 k-points, light settings) to 15 s (240 k-points, spin-polarised, light settings) on 4 vCPUs, summing to 58 s.", "r²SCAN+rVV10 relaxation (8 atoms, 300 k-points, 6 steps): 19 s on 16 vCPUs (Intel Xeon).", "r²SCAN+rVV10 single point with band energies (8 atoms, 350 k-points, bands at 305 k-points): 12 s on 16 vCPUs (Intel Xeon).", "r²SCAN+rVV10 single point with density of states (8 atoms, 160 k-points, 1,280-point k-mesh for the density of states): 5 s on 16 vCPUs (AMD EPYC).", "r²SCAN+rVV10+SOC single point with density of states (8 atoms, 160 k-points, 1,280-point k-mesh for the density of states): 32 s on 16 vCPUs (Intel Xeon).", "Together these used 22 vCPU-minutes."]}}